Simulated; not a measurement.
{"material": "P6₃/mmc AuSn(10-10) on P-3m1 Ag₂F(10-10)", "family": "joints between two conductors", "design": {"substrate": "Ag2F", "film": "AuSn", "fit": 1}, "method": "One abrupt interface between two stoichiometric slabs in vacuum, at 0 K, with the film strained to the substrate. Indices are on the axes of each space group's standard setting. Each crystal was relaxed beforehand in r²SCAN+rVV10 in VASP. The learned potential PET-MAD ranked its faces and endings, and with D3 chose the arrangement, and but for magnetic metals and some other magnets set the film's thinning and inner displacements and each slab's far face, which DFT holds as they are. r²SCAN+rVV10 in our DFT code (PAW, 480 eV, dipole correction) relaxed up to 6 Å on each side of the interface, and the same atoms of each slab alone, for up to three pairs of endings. The values are those of the pair with the highest work of separation less the cost of its two cuts, which is the potential's less what the bare slabs gain in DFT.", "check_against_measurements": {"summary": "The works were compared with published values for 30 pairs. The 6 pairs of solid elements, whose values rest on estimated surface energies, were 0.27 J/m² off (root mean square), but the 24 of a metal on a carbide, nitride or boride, mostly measured as liquid drops and then raised by 28% (the median by which the solid metals' calculated surface energies exceed their liquids' measured surface tensions), were 1.3 J/m² too high on average, and their differences hardly beat predicting none (1.15 against 1.26 J/m²). The work functions of 41 faces, nearly all of elements, were 0.31 eV off, and 0.11 eV too low on average. Works between other compounds, and the distance, are unchecked. About a fifth of the library was added after this comparison: most of its magnets, ordered alloys and semimetals, every crystal of over 24 atoms, and those with Pr, Nd or a noble gas.", "properties": {"work of separation": {"bar": "missed, with an error in a change of 1.18 J/m², against a bar of 0.45 and 1.44 for predicting no change", "least_change_taken_as_resolved": "1.45 J/m²"}, "contact potential": {"bar": "missed, with an error in a change of 0.41 eV, against a bar of 0.30 and 0.82 for predicting no change", "least_change_taken_as_resolved": "0.45 eV"}}}, "warnings": ["Nothing tests how far the two crystals would react in time, or whether this interface could be grown. Other faces, endings or oxygen contents can give very different values."], "substrate": {"formula": "Ag2F", "space_group": "P-3m1", "lattice_lengths_A": [2.97, 2.97, 5.714], "face": "(10-10)", "cells_in_the_ending": 1, "outer_planes_before_relaxing": "Ag, F at 0.9 Å, Ag at 1.7 Å, Ag at 2.6 Å", "on_the_relaxed_bare_face": "each element's outermost atom lies at a depth of 0.0 Å for F and 0.2 Å for Ag", "bare_work_function_eV": 4.97}, "film": {"formula": "AuSn", "space_group": "P6_3/mmc", "lattice_lengths_A": [4.334, 4.334, 5.586], "face": "(10-10)", "cells_in_the_ending": 1, "outer_planes_before_relaxing": "Sn, Au₂ at 1.3 Å, Sn at 2.5 Å", "on_the_relaxed_bare_face": "each element's outermost atom lies at a depth of 0.0 Å for Sn and 1.1 Å for Au", "note": "The lattice lengths are the unstrained crystal's, and the bare levels the strained film's.", "bare_work_function_eV": 4.39}, "fit": "2 cells of AuSn(10-10) on 3 of Ag₂F(10-10), with [0001] along [0001], in 50.9 Å² and 77 atoms; the film is strained by +2.8% and +2.3% in the plane and −3.2% along its normal", "values": {"work_of_separation_J_per_m2": 1.54, "shortest_distance_across_A": 2.14, "contact_potential_eV": -0.58}, "standard_errors": {}, "definitions": {"work_of_separation_J_per_m2": "The energy to part the interface into two relaxed slabs, with the film still strained.", "shortest_distance_across_A": "The shortest distance between an atom of the substrate and one of the film.", "contact_potential_eV": "The film's work function less the substrate's, on the bare faces that join."}, "search": ["the learned potential PET-MAD, with D3's dispersion, relaxed 32 placings, and has a work of separation of 1.62 J/m² for this one", "Ag₂F ends, before relaxing and in one cell of its face, in Ag, F at 0.9 Å, Ag at 1.7 Å, Ag at 2.6 Å", "AuSn ends, before relaxing and in one cell of its face, in Sn, Au₂ at 1.3 Å, Sn at 2.5 Å"], "other_endings": [], "bonding": "shortest distance across 2.14 Å (Sn–F, the film's atom first); contacts within 1.17 times their covalent radii and 0.7 Å of both atoms' shortest: Sn–F 5.9 per nm² at 2.14–2.22 Å, Au–Ag 11.8 per nm² at 2.80–2.98 Å, Sn–Ag 3.9 per nm² at 2.83–2.99 Å", "structure": {"cell_A": [[0.0, 5.714, 0.0], [-8.909, 0.0, 0.0], [0.0, 0.0, 40.32]], "symbols": "Ag F Ag Ag F Ag Ag F Ag Ag F Ag Ag F Ag Ag F Ag Ag F Ag Ag F Ag Ag F Ag Ag F Ag Ag F Ag Ag F Ag Ag F Ag Ag F Ag Ag F Ag Sn Au Au Sn Sn Au Au Sn Sn Au Au Sn Sn Au Au Sn Sn Au Au Sn Sn Au Au Sn Sn Au Au Sn Sn Au Au Sn", "substrate_atoms": 45, "positions_from_the_learned_potential_A": [[-4.46, 1.1, 7.37], [-2.97, 5.04, 7.2], [-4.46, 3.64, 8.38], [-5.94, 1.67, 9.67], [-4.45, 5.5, 10.14], [-2.97, 3.97, 11.23], [-4.45, 1.75, 12.11], [-2.97, 0.0, 12.97], [-4.46, 3.99, 13.85], [-5.94, 1.77, 14.64], [-4.44, 5.71, 15.55], [-2.96, 4.0, 16.52], [-4.45, 1.82, 17.11], [-5.82, 0.08, 18.2], [-4.42, 3.19, 19.54], [-1.49, 1.1, 7.37], [-8.91, 5.04, 7.2], [-1.49, 3.64, 8.38], [-2.97, 1.67, 9.67], [-1.48, 5.5, 10.14], [-0.0, 3.97, 11.23], [-1.48, 1.75, 12.11], [-0.0, 0.0, 12.97], [-1.48, 3.98, 13.83], [-2.96, 1.78, 14.65], [-1.44, 5.63, 15.61], [-8.9, 3.9, 16.52], [-1.5, 1.67, 17.13], [-3.05, 0.08, 18.2], [-1.49, 3.57, 19.01], [-7.43, 1.1, 7.37], [-5.94, 5.04, 7.2], [-7.43, 3.64, 8.38], [-0.0, 1.67, 9.67], [-7.42, 5.5, 10.14], [-5.94, 3.97, 11.23], [-7.42, 1.75, 12.11], [-5.94, 0.0, 12.97], [-7.43, 3.97, 13.83], [-8.91, 1.75, 14.65], [-7.43, 5.63, 15.61], [-5.93, 4.0, 16.5], [-7.39, 1.67, 17.12], [-8.88, 0.08, 18.33], [-7.35, 3.57, 19.01], [-2.17, 3.53, 33.12], [-4.4, 2.09, 32.07], [-4.4, 4.96, 32.07], [-6.63, 0.67, 31.08], [-4.42, 3.53, 29.59], [-2.19, 2.1, 28.54], [-2.19, 4.96, 28.54], [-4.42, 0.67, 27.39], [-2.19, 3.53, 26.06], [-4.42, 2.09, 24.94], [-4.42, 4.95, 24.94], [-6.63, 0.68, 23.78], [-4.42, 3.49, 22.51], [-2.26, 2.06, 21.27], [-2.17, 4.91, 21.4], [-4.43, 0.37, 19.86], [-6.63, 3.53, 33.12], [-8.86, 2.09, 32.07], [-8.86, 4.96, 32.07], [-2.18, 0.67, 31.08], [-8.87, 3.53, 29.59], [-6.65, 2.1, 28.54], [-6.64, 4.96, 28.54], [-8.87, 0.67, 27.39], [-6.65, 3.53, 26.06], [-8.87, 2.09, 24.93], [-8.88, 4.96, 24.92], [-2.2, 0.68, 23.78], [-8.87, 3.5, 22.48], [-6.58, 2.06, 21.27], [-6.68, 4.91, 21.39], [-8.88, 0.72, 20.34]], "relaxed_positions_A": [[-4.46, 1.1, 7.37], [-2.97, 5.04, 7.2], [-4.46, 3.64, 8.38], [-5.94, 1.67, 9.67], [-4.45, 5.5, 10.14], [-2.97, 3.97, 11.23], [-4.45, 1.75, 12.11], [-2.97, 0.0, 12.97], [-4.45, 3.97, 13.84], [-5.94, 1.77, 14.66], [-4.45, 5.72, 15.55], [-2.95, 3.99, 16.48], [-4.45, 1.83, 17.14], [-5.84, 0.06, 18.18], [-4.42, 3.19, 19.55], [-1.49, 1.1, 7.37], [-8.91, 5.04, 7.2], [-1.49, 3.64, 8.38], [-2.97, 1.67, 9.67], [-1.48, 5.5, 10.14], [-0.0, 3.97, 11.23], [-1.48, 1.75, 12.11], [0.0, 0.0, 12.97], [-1.48, 3.96, 13.82], [-2.96, 1.77, 14.66], [-1.45, 5.64, 15.58], [-8.9, 3.89, 16.51], [-1.5, 1.67, 17.16], [-3.03, 0.06, 18.17], [-1.51, 3.58, 19.02], [-7.43, 1.1, 7.37], [-5.94, 5.04, 7.2], [-7.43, 3.64, 8.38], [-0.0, 1.67, 9.67], [-7.42, 5.5, 10.14], [-5.94, 3.97, 11.23], [-7.42, 1.75, 12.11], [-5.94, 0.0, 12.97], [-7.42, 3.96, 13.81], [-8.91, 1.76, 14.66], [-7.44, 5.65, 15.58], [-5.94, 3.99, 16.48], [-7.39, 1.67, 17.16], [-8.89, 0.0, 18.26], [-7.34, 3.58, 19.02], [-2.18, 3.56, 33.13], [-4.41, 2.13, 32.08], [-4.41, 5.0, 32.09], [-6.64, 0.71, 31.1], [-4.42, 3.57, 29.61], [-2.2, 2.14, 28.56], [-2.2, 4.99, 28.56], [-4.42, 0.71, 27.41], [-2.2, 3.57, 26.08], [-4.42, 2.13, 24.98], [-4.42, 5.0, 24.95], [-6.63, 0.72, 23.78], [-4.42, 3.54, 22.53], [-2.27, 2.1, 21.29], [-2.18, 4.95, 21.37], [-4.43, 0.38, 19.86], [-6.63, 3.56, 33.13], [-8.86, 2.13, 32.08], [-8.86, 5.0, 32.09], [-2.18, 0.71, 31.1], [-8.88, 3.57, 29.61], [-6.65, 2.14, 28.56], [-6.65, 4.99, 28.56], [-8.88, 0.71, 27.41], [-6.65, 3.57, 26.08], [-8.88, 2.14, 24.95], [-8.88, 5.0, 24.91], [-2.22, 0.72, 23.78], [-8.88, 3.55, 22.45], [-6.58, 2.1, 21.29], [-6.68, 4.95, 21.38], [-8.88, 0.76, 20.27]], "largest_force_eV_per_A": 0.031}, "run_times": ["structure search with the learned potential PET-MAD and D3 (77 atoms): 171 s on 16 vCPUs (AMD EPYC).", "r²SCAN+rVV10 relaxation of a slab in our DFT code, 3 runs (32 to 77 atoms): 49 to 388 s each on 16 vCPUs (Intel Xeon).", "r²SCAN+rVV10 single point of a slab in our DFT code, 3 runs (32 to 77 atoms): 33 to 144 s each on 16 vCPUs (AMD EPYC)."]}